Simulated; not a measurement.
{"step": "Hf(N(CH3)2)2(NH2)(Cp)* → Hf(N(CH3)2)2(Cp)* + NH2*", "abbreviations": {"Cp": "cyclopentadienyl, C5H5"}, "face": "HfN(100)", "about": "Part of a network of reactions for the thermal atomic layer deposition of HfN on itself. The slab was cut from the crystal at rev-vdW-DF2's lattice (a = 4.529 Å), and is 6.9 Å thick, with its lowest 50% of atoms held and Hf and N outermost. In rev-vdW-DF2 it had the lowest surface energy of 6 endings with the film's own formula, of 6 low-index faces that aren't polar, each in its smallest cell. In rev-vdW-DF2's tests of this slab with Cl, CO and an adatom, a finer k-mesh than the energies' moved an energy of adsorption by up to 0.02 eV (1.1%), a wider cell (where the site was the same) by 0.01 eV (0.6%), and more held layers by 0.07 eV (3.0%), where the percentages are of those energies' mean size. Its low work function can bring the program's warning of density in the vacuum, but 7.5 Å more vacuum moved the energies of NH₃, NH₂ and Br by at most 0.001 eV (0.1% of their binding). Vibrations are taken on a rigid slab, so by the reduced mass the stretch of a bond to one of its N, other than H's, can be a quarter or more too low.", "method": "Plane-wave PAW DFT in our DFT code. rev-vdW-DF2 made the structures and vibrations, from starts that learned potentials proposed, and r²SCAN+rVV10, optB88-vdW and RPBE are single points on those structures. optB88-vdW is close kin to rev-vdW-DF2, so their agreement shows little, and RPBE has no dispersion, so it binds large fragments too weakly. A star marks what is adsorbed. Each fragment is alone in its cell on a clean face, where a film that grows is crowded and rough. Energies are electronic, with no zero-point energy unless they say so. The slab is Hf60N60, with its lowest 60 atoms held, in a cell of 1.54 nm² by 25 Å, with a dipole correction. Its k-mesh is 2×2 shifted for structures and 3×3 shifted for energies, which are extrapolated from a Gaussian smearing of 0.2 eV. Each energy had a search for lower electronic states. rev-vdW-DF2's also tested for a magnet, and the other methods have spin only where it found one. Wavenumbers are with the slab held still, so by the reduced mass the stretch of a bond to one of its atoms is too low, by up to about half where that atom is much the lighter. Reactants and products are each at their lowest found, and apart, from runs that aren't among those timed here. Atoms count as bonded within 1.22 times the sum of their covalent radii plus 0.1 Å, and hollows of different stacking aren't told apart.", "search": "The learned potential PET-MAD began 18 scans and 40 guesses with the bonds half made, and refined the lowest, which it also tried at 24 other places. Another learned potential climbed from 32 copies of the lowest tops. DFT tried 2 of the lowest paths, and a lower one may exist. Moves between sites and conformers are taken to be faster than the step. One calculator jumped between all these structures, which is the likely cause of any warning on its trajectory's energy.", "known_errors": ["Against 15 barriers of small molecules on Ru, Rh, Ir and NiAl, derived from measurements (three are those of functionals that match molecular beams, one of them RPBE), the mean absolute error was 0.41 eV (46% of the mean size) in rev-vdW-DF2, 0.50 (55%) in r²SCAN+rVV10, 0.35 (39%) in optB88-vdW and 0.16 (18%) in RPBE. On average rev-vdW-DF2 put the 7 from the gas 0.56 eV (77%) too low, the 5 splittings on the surface 0.29 eV (31%) too low and the 3 recombinations 0.28 eV (22%) too high. In rev-vdW-DF2, 29 differences between them of over 0.2 eV (0.87 on average) were 58% off, and 86% had the right sign. So rev-vdW-DF2 missed our pass mark (0.2 eV and 25%, with differences under 50% off and 85% right in sign). RPBE met it. Trends between faces are barely tested. No measured case had a halogen, a precursor or a large ligand, or was on Mo or a silicide.", "In all 26 whole reactions that were checked against tabulated enthalpies (of metal halides, carbonyls and RuO₄), all four methods put the way from the gaseous precursor to the film too far uphill, by a mean 1.6 to 1.9 eV a molecule (47% to 57% of the mean size). Their spread doesn't show this error, and how it's shared among the steps is unknown.", "A random 162 steps were searched again on PET-MAD alone, about three times as hard and from another seed. In rev-vdW-DF2 its top was over 0.1 eV lower (about 14% of a typical barrier) in 24, and that much higher in 11. Only 10 of the lower ones were converged saddles that lead to the products, and those were at most 0.5 eV lower.", "As a test of the program alone, VASP made r²SCAN+rVV10 single points on the same structures for 1099 steps of smaller fragments without spin. Its barriers differed from our DFT code's by a mean 0.004 eV (0.6% of their mean size), and by at most 0.03."], "outcome": "The top is a saddle that was converged on DFT's forces, with a negative curvature along its mode. DFT relaxations from its two sides gave the structures before and after it. Those could stop at 0.05 eV/Å, so either may be a shelf and no true minimum.", "top_above_the_reactants_eV": {"rev-vdW-DF2": 0.87, "r²SCAN+rVV10": 0.95, "optB88-vdW": 0.86, "RPBE": 0.79, "range": "0.16 eV, 18% of their mean size (0.09 eV without RPBE)"}, "reaction_energy_eV": {"rev-vdW-DF2": 0.23, "r²SCAN+rVV10": 0.32, "optB88-vdW": 0.23, "RPBE": 0.12, "range": "0.20 eV, 89% of their mean size (0.09 eV without RPBE)", "signs": "agree"}, "rates": {"about": "By transition-state theory, at kT/h over the highest in free energy of the top and the two sides, with no tunnelling, diffusion or count of equivalent paths. Where two fragments meet, a constant is per site, and is to be multiplied by both coverages. The adsorbate's atoms vibrate harmonically on a rigid slab, with imaginary modes and those under 50 cm⁻¹ raised to that, which understates the entropy of what is loosely bound.", "°C": [200, 300, 400], "forward": {"rev-vdW-DF2_zero_point_change_to_the_top_eV": -0.04, "rev-vdW-DF2_prefactor_over_the_top_at_300_°C_per_s": "1.3e+13", "log10_rate_constant_per_s": {"rev-vdW-DF2": [4.2, 5.8, 7.0], "r²SCAN+rVV10": [3.4, 5.1, 6.4], "optB88-vdW": [4.3, 5.9, 7.0], "RPBE": [5.0, 6.5, 7.5], "range": [1.6, 1.4, 1.1], "range_without_RPBE": [0.9, 0.8, 0.6]}}, "backward": {"rev-vdW-DF2_zero_point_change_to_the_top_eV": -0.01, "rev-vdW-DF2_prefactor_over_the_top_at_300_°C_per_s": "2.1e+12", "log10_rate_constant_per_s": {"rev-vdW-DF2": [5.6, 6.8, 7.6], "r²SCAN+rVV10": [5.7, 6.8, 7.7], "optB88-vdW": [5.7, 6.9, 7.7], "RPBE": [5.2, 6.5, 7.4], "range": [0.5, 0.4, 0.3], "range_without_RPBE": [0.1, 0.1, 0.1]}}}, "in_rev-vdW-DF2": {"apart": {"Hf(N(CH3)2)2(NH2)(Cp)*": "Hf to 4 Hf and 1 N; N to 1 Hf (×3)", "Hf(N(CH3)2)2(Cp)*": "Hf to 4 Hf and 1 N; N to 1 Hf (×2)", "NH2*": "N to 2 Hf"}, "along_the_path": {"before": {"eV_against_the_top_on_the_structures_mesh": -0.55, "parting_Hf1–N30_Å": 2.26, "bonded": "Hf to 4 Hf and 1 N; N to 1 Hf (×3)"}, "top": {"eV_against_the_top_on_the_structures_mesh": 0.0, "parting_Hf1–N30_Å": 3.23, "bonded": "Hf to 4 Hf and 1 N; N to 1 Hf (×3)"}, "after": {"eV_against_the_top_on_the_structures_mesh": -0.55, "parting_Hf1–N30_Å": 4.06, "bonded": "Hf to 4 Hf and 1 N; N to 1 Hf (×2); N to 2 Hf"}}, "at_the_top": {"bonds_to_the_slab_Å": {"Hf1–N(s)": [2.31], "Hf1–Hf(s)": [3.18, 3.3, 3.33, 3.49], "N6–Hf(s)": [2.31], "N15–Hf(s)": [2.28], "N30–Hf(s)": [2.12]}, "own_bonds_Å": {"Hf1–N6": 2.26, "C2–N6": 1.47, "N6–C7": 1.47, "Hf1–N15": 2.34, "C11–N15": 1.48, "N15–C16": 1.47, "Hf1–C20": 2.53, "Hf1–C22": 2.53, "C20–C22": 1.42, "Hf1–C24": 2.57, "C22–C24": 1.42, "Hf1–C26": 2.59, "C24–C26": 1.42, "Hf1–C28": 2.55, "C20–C28": 1.42, "C26–C28": 1.41}, "bader_charge_e": -0.88, "bader_charges_e": {"Hf1": 1.76, "C2": 0.29, "N6": -1.2, "C7": 0.3, "C11": 0.3, "N15": -1.2, "C16": 0.3, "C20": -0.16, "C22": -0.17, "C24": -0.15, "C26": -0.12, "C28": -0.16, "N30": -1.28}, "work_function_eV": {"clean": 2.87, "with_it": 2.77}, "d_band_centre_of_the_bonded_atoms_when_clean_eV": 1.44, "largest_move_of_a_slab_atom_Å": 0.23, "wavenumbers_cm-1": "135i 51 61 81 87 115 121 138 146 158 173 191 195 209 217 229 238 248 251 258 268 293 322 341 407 426 433 459 476 487 504 507 512 588 595 754 765 783 828 835 850 879 892 898 1004 1007 1010 1020 1050 1059 1065 1066 1078 1084 1105 1117 1127 1189 1193 1251 1351 1365 1369 1371 1383 1394 1408 1414 1421 1427 1429 1431 1434 1447 1457 1472 1477 2701 2774 2851 2865 2894 2896 2906 2909 3000 3022 3044 3048 3128 3129 3143 3156 3171 3360 3521", "structure_Å": "Hf1 0.00 0.00 2.42; C2 0.71 3.17 2.81; H3 0.63 3.15 3.91; H4 1.40 3.99 2.55; H5 -0.28 3.42 2.40; N6 1.20 1.90 2.25; C7 2.61 1.82 2.66; H8 3.06 0.87 2.34; H9 3.19 2.67 2.21; H10 2.75 1.94 3.75; C11 -3.16 -0.11 2.91; H12 -3.14 -0.07 4.01; H13 -4.20 0.17 2.60; H14 -2.97 -1.14 2.58; N15 -2.18 0.83 2.32; C16 -2.50 2.13 2.93; H17 -1.98 2.95 2.41; H18 -3.58 2.33 2.84; H19 -2.23 2.18 4.00; C20 -0.50 -1.36 4.49; H21 -1.39 -1.98 4.47; C22 0.80 -1.74 4.08; H23 1.13 -2.72 3.73; C24 1.66 -0.63 4.28; H25 2.73 -0.61 4.08; C26 0.89 0.43 4.82; H27 1.25 1.42 5.09; C28 -0.45 -0.01 4.93; H29 -1.28 0.57 5.32; N30 -1.34 -2.93 2.08; H31 -0.52 -3.11 2.66; H32 -2.14 -3.39 2.52; Hf(s) 1.77 -1.39 0.01; Hf(s) -1.35 -2.22 0.08; Hf(s) -2.14 0.93 0.04; Hf(s) 0.99 1.75 -0.04; N(s) -0.21 -0.21 0.13"}}, "notes": ["Whatever has over nine atoms other than H is in a wider cell than the rest. Each energy is taken against its own cell's clean slab."], "run_times": ["a search for a fragment's poses with the learned potential PET-MAD (152 atoms): 1,503 s on 16 vCPUs (Intel Xeon).", "a search for a step's saddles with the learned potential PET-MAD (152 atoms): 1,999 s on 16 vCPUs (AMD EPYC).", "rev-vdW-DF2 search for a saddle and its ends in our DFT code, with the learned potential PET-MAD choosing the steps (152 atoms): 2,370 s on 16 vCPUs (AMD EPYC).", "rev-vdW-DF2 relaxation of a slab in our DFT code (120 atoms): 125 s on 16 vCPUs (AMD EPYC).", "a run of our DFT code that needed more memory, 2 runs (120 to 152 atoms): 220 to 1,107 s each on 16 vCPUs (Intel Xeon).", "rev-vdW-DF2 single point on a slab in our DFT code, with a search for lower electronic states, 2 runs (120 to 152 atoms): 928 to 1,059 s each on 32 vCPUs (AMD EPYC, Intel Xeon).", "r²SCAN+rVV10 single point on a slab in our DFT code, with a search for lower electronic states, 2 runs (120 to 152 atoms): 826 to 899 s each on 16 vCPUs (AMD EPYC, Intel Xeon).", "optB88-vdW single point on a slab in our DFT code, with a search for lower electronic states, 2 runs (120 to 152 atoms): 219 to 233 s each on 16 vCPUs (AMD EPYC).", "RPBE single point on a slab in our DFT code, with a search for lower electronic states, 2 runs (120 to 152 atoms): 162 to 179 s each on 16 vCPUs (AMD EPYC).", "rev-vdW-DF2 single point on a slab in our DFT code, with a search for lower electronic states (120 atoms): 70 s on 16 vCPUs (AMD EPYC).", "searches for saddles and their ends with a learned potential, and not DFT (152 atoms): 31 s on one shared H100.", "rev-vdW-DF2 force constants of an adsorbate by finite differences in our DFT code, 6 runs (152 atoms): 1,161 to 4,270 s each on 16 vCPUs (AMD EPYC, Intel Xeon)."]}